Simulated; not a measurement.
{"formula": "LaNi", "space_group": "Cmcm", "property": "relaxed structure and ground state", "method": {"name": "PBE", "program": "VASP 6.6.1", "in_general": "The crystal is relaxed with density functional theory in VASP, a plane-wave PAW code, using PBE, a GGA functional, with spin. DFT starts from a learned potential's guess (PET-MAD or PET-OMat) where that lies near the starting structure, and from the starting structure too where the guess goes far. A few collinear magnetic orders are tried wherever a moment survives, and the relaxation keeps the starting symmetry unless such an order lowers it. All this is at 0 K, for perfectly ordered crystals, without zero-point energy, spin–orbit coupling, a Hubbard U or long-range dispersion forces. VASP gives the energies, forces and stresses, and our own optimiser moves the atoms and the cell, with the stress corrected for the finite cutoff."}, "values": {"volume_Å3_per_atom": 23.07, "density_g_per_cm3": 7.11, "formation_energy_eV_per_atom": -0.328, "band_gap_eV": 0.0, "magnetic_order": "none"}, "structure": {"cell": {"a": 3.862, "b": 10.899, "c": 4.386}, "sites": [["La", "4c", 0, 0.134, 0.25], ["Ni", "4c", 0, 0.4259, 0.25]], "relaxed_in": "PBE", "starting_structure": "a calculated one from the Materials Project", "before_relaxation": {"space_group": "Cmcm", "cell": {"a": 3.81, "b": 10.904, "c": 4.363}, "sites": [["La", "4c", 0, 0.1335, 0.25], ["Ni", "4c", 0, 0.4272, 0.25]]}}, "notes_on_the_results": {"notes": ["Relaxed LaNi: space group Cmcm, 4 atoms in the primitive cell, 23.07 Å³ per atom, 7.11 g/cm³", "Neighbours: La has 7 Ni (2 at 2.98, 4 at 2.99 and 1 at 3.18 Å) and 8 La (2 at 3.65 and 6 at 3.86 Å). Ni has 2 Ni at 2.72 Å and 7 La (2 at 2.98, 4 at 2.99 and 1 at 3.18 Å).", "Formation energy: −0.328 eV per atom, from double hcp La (space group P6_3/mmc) and ferromagnetic fcc Ni (space group Fm-3m).", "Magnetism: no moments. No lower state came from starting with parallel or opposed spins.", "Band gap (PBE): none, so it is a metal. The density of states at the Fermi level, averaged over about 0.1 eV, is 0.82 per eV per atom."]}, "run_times": {"this_calculation": ["VASP, PBE single point, 8 runs (light settings): from 33 s (4 atoms, 240 k-points) to 3.2 min (8 atoms, 120 k-points, spin-polarised) on 16 vCPUs, summing to 10 min.", "The learned potential PET-OMat, finite-difference Hessian to precondition DFT's relaxation, 2 runs (4 atoms): 9 to 11 s each on 4 vCPUs (AMD EPYC).", "VASP, PBE relaxation, 2 runs (4 atoms): 1.9 min (1,200 k-points, 2 steps) and 2.0 min (216 k-points, 5 steps) on 16 vCPUs.", "VASP, PBE single point with band energies (4 atoms, 480 k-points, bands at 238 k-points): 2.2 min on 16 vCPUs (Intel Xeon).", "Together these used 4.4 vCPU-hours."]}}